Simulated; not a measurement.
{"formula": "Cd3GeO5", "space_group": "P4/nmm", "property": "electric field gradients and quadrupole couplings", "method": {"name": "r²SCAN", "program": "dft", "known_error": "In our tests on 74 crystals, 83 quadrupole couplings of various elements lay typically 10% from the measured ones, and within 25% four times in five, though small ones can be far off."}, "notes": ["The gradients are for atoms at rest. Vzz is the tensor's principal value of largest size. A coupling is the size of eQVzz/h, for the isotope's tabulated quadrupole moment Q (Stone, IAEA, INDC(NDS)-0833, 2021). A site's number counts its element's sites in the structure's order.", "The remaining notes are on the crystal's structure and ground state.", "The gap of an oxide of Zn, Cd, In or tetravalent Sn in r²SCAN is often half the real one."], "caution": "Some of these results are doubtful; see the notes after them.", "values": {"sites": {"Cd1": {"Vzz_1e21_V_per_m2": -6.59, "asymmetry": 0.0}, "Cd2": {"Vzz_1e21_V_per_m2": 8.84, "asymmetry": 0.89}, "Ge": {"Vzz_1e21_V_per_m2": -3.61, "asymmetry": 0.0, "isotope": "73Ge", "quadrupole_coupling_size_MHz": 17.1, "highest_NQR_line_MHz": 2.85}, "O1": {"Vzz_1e21_V_per_m2": 0.23, "asymmetry": 0.0, "Vzz_axis": "along c (towards a neighbouring Cd)", "isotope": "17O", "quadrupole_coupling_size_MHz": 0.14, "highest_NQR_line_MHz": 0.042}, "O2": {"Vzz_1e21_V_per_m2": 7.0, "asymmetry": 0.17, "Vzz_axis": "towards a neighbouring Ge", "isotope": "17O", "quadrupole_coupling_size_MHz": 4.33, "highest_NQR_line_MHz": 1.29}}}, "structure": {"origin_choice": 2, "cell": {"a": 6.916, "c": 5.127}, "sites": [["Cd", "2c", 0.25, 0.25, 0.4647], ["Cd", "4d", 0, 0, 0], ["Ge", "2b", 0.75, 0.25, 0.5], ["O", "2c", 0.25, 0.25, 0.881], ["O", "8i", 0.25, 0.5519, 0.2871]], "relaxed_in": "r²SCAN", "starting_structure": "a guess, made by putting other elements into another crystal's structure, and relaxing or resizing it with learned potentials"}, "ground_state": {"method": "r²SCAN", "program": "dft", "energy_above_hull_meV_per_atom": 22, "magnetic_order": "none"}, "notes_on_the_results": {"notes": ["By Löwdin's projections, O1's p orbital along the axis of Vzz holds 1.74 electrons, and the two across it 1.77 each on average; O2's p orbital along the axis of Vzz holds 1.61 electrons, and the two across it 1.80 each on average. These counts move charge from anions to cations, so they compare only between sites with like neighbours, and to about 0.03 electron. In our tests an imbalance of under 0.2 electron followed the gradient poorly.", "Where the asymmetry is near 1, Vzz's sign and axis say little."]}, "run_times": {"this_property": ["r²SCAN single point with electric field gradients (18 atoms, 160 k-points): 32 s on 4 vCPUs (Intel Xeon).", "r²SCAN single point (18 atoms, 160 k-points): 50 s on 4 vCPUs (Intel Xeon).", "Together these used 5.5 vCPU-minutes."]}}